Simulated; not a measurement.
{"material": "A monolayer of AgAlP₂S₆, of CuInP₂S₆'s type", "series": ["Monolayers of CuInP₂S₆'s type, with X, Al and S: the element X changes", "Monolayers of CuInP₂S₆'s type, with Ag, X and S: the element X changes", "Monolayers of CuInP₂S₆'s type, with Ag, Al and X: the element X changes"], "method": "Plane-wave PAW DFT in VASP, with static nuclei and a dipole correction, for a free-standing layer. It's relaxed in r²SCAN+rVV10 at 500 eV and 6×6 k-points, and everything is relaxed again in each of r²SCAN, PBEsol and LDA. The polar form's lattice is relaxed. HSE06 gives single points on the r²SCAN+rVV10 structures, at 350 eV and 3×3 k-points. Levels are generalised Kohn–Sham ones, on the mesh and the lines of symmetry, or for HSE06 on its mesh and at the main method's edges and valleys. Spin–orbit coupling is left out unless it's named, and starts with spin were tried in r²SCAN+rVV10. The layer's type of structure is assumed, and it may never have been made in that form. The polar form is tested by shaking it and relaxing it again without symmetry, in one cell. A reversal is the same in every cell, on the polar form's lattice. Its path is a climbing-image elastic band without symmetry, by way of the lowest of several forms that lie midway between the polarities. Any other of those that lies under that band's top gets a band too, and the lowest top, to within 1%, is the barrier. It's tested for a lower way beside it, by its curvatures or, if it's a midway form, by a shake. HSE06's barrier is only the highest of its energies at the summits and wells of r²SCAN+rVV10's path, and not its own saddle's. Real layers switch by nuclei and moving walls, so the barrier gives no coercive field or Curie temperature. The FFT grids are set by hand, so that compared runs share them, and VASP warns wherever one is under its accurate size.", "definitions": "The cell is hexagonal, with 10 atoms. The polar shift is the height of the mobile ion (Cu or Ag) over the middle of the chalcogens' two planes. The potential's step is the electrostatic potential in the vacuum above less that below, and so is positive where the dipole points up. An electron's vacuum level is that much higher below than above. The polarisation is the dipole per area, which is ε₀ times the step.", "known_errors": ["Against measurements, r²SCAN+rVV10's mean absolute error, as a share of their mean, is 0.4% for lattice constants (16 values; 8% in changes between like cases, with 15 of 16 the right way; mark met); 21% for polar displacements in the types of NbOI₂ and CuInP₂S₆ (8 values, mostly too low; 33% in changes between like cases, with 5 of 5 the right way; mark missed); 5% for the metals' pairing in NbOI₂'s type (3 values, mostly too high; 16% in changes between like cases, with 3 of 3 the right way; mark met); and it's right on whether one cell is polar, antipolar or centred for 17 of 17 compounds (mark met). The marks are our own, and were set beforehand. Nearly all those measurements are of bulk crystals, and some at room temperature. They don't include the lattices of SnS, SnSe, GeS or GeSe, on which the methods differ far more.", "Polarisations and barriers weren't checked against measurements. In an early sample of these monolayers, r²SCAN+rVV10's barriers differ from the RPA's by 4.6% (4 cases, mostly above, and 8% at worst). A barrier depends steeply on the lattice. Repeats with other shakes and four times the search found no lower form, and moved the relaxed barriers by up to 0.2 meV a cell in SnS, GeSe and In₂Se₃, and 2.5 meV (0.9%) in CuInP₂S₆.", "In an early sample, Quantum ESPRESSO differs from VASP by 0.1% (2 cases, mostly below, and 0.8% at worst) in the polarisation, and 3.0% (2 cases, and 47% at worst) in the barrier. Each such percentage is the sum of the differences' sizes over the sum of the values'. A later case can differ by more than the sample's worst.", "Band edges and gaps weren't checked against measurements. These methods' gaps, HSE06's included, are usually under a free layer's quasiparticle gap."], "verdict": {"r²SCAN+rVV10": "It has no polar well of 0.1 meV a cell or more.", "r²SCAN": "It has no polar well of 0.1 meV a cell or more.", "PBEsol": "It has no polar well of 0.1 meV a cell or more.", "LDA": "It has no polar well of 0.1 meV a cell or more.", "methods_agree_on_whether_it_has_a_stable_polar_form": "yes"}, "form_relaxed_from_a_polar_start": {"r²SCAN+rVV10": {"lattice_A": [6.017], "thickness_A": 3.24, "polar_shift_A": 0.004}, "r²SCAN": {"lattice_A": [6.041], "thickness_A": 3.24, "polar_shift_A": 0.001}, "PBEsol": {"lattice_A": [5.975], "thickness_A": 3.23, "polar_shift_A": 0.0}, "LDA": {"lattice_A": [5.921], "thickness_A": 3.21, "polar_shift_A": 0.001}, "r²SCAN+rVV10_bonds_A": ["Ag: 6 S at 2.74", "Al: 6 S at 2.46"], "potential's_step_V": {"r²SCAN+rVV10": 0.002, "r²SCAN": 0.001, "PBEsol": 0.0, "LDA": 0.0, "HSE06": 0.002}, "gap_eV": {"r²SCAN+rVV10": 2.485, "r²SCAN": 2.466, "PBEsol": 2.035, "PBEsol with spin–orbit coupling": 2.029, "LDA": 2.034, "HSE06": 3.174}, "valence_and_conduction_edges_against_the_vacuum_above_eV": {"r²SCAN+rVV10": [-6.08, -3.595], "r²SCAN": [-6.106, -3.639], "PBEsol": [-5.773, -3.738], "PBEsol with spin–orbit coupling": [-5.767, -3.738], "LDA": [-5.886, -3.852], "HSE06": [-6.565, -3.39]}, "their_places": {"r²SCAN+rVV10": ["M", "Γ"], "PBEsol with spin–orbit coupling": ["M", "Γ"], "HSE06": ["M", "Γ"]}}, "other_forms'_energies_on_that_lattice_meV_per_cell": {"with no polar shift": {"r²SCAN+rVV10": -0.01, "r²SCAN": -0.04, "PBEsol": 0.0, "LDA": 0.0}}, "other_forms'_energies_on_their_own_lattices_meV_per_cell": {"with no polar shift": {"r²SCAN+rVV10": -0.01, "r²SCAN": -0.04, "PBEsol": 0.0, "LDA": 0.0}}, "other_forms_in_larger_cells": {"search": "The learned potential PET-MAD relaxed 96 shaken starts in cells of 1×1, 2×1 and 1×2, on the polar form's lattice. It found no other form lower than 10 meV an atom above the polar one."}, "r²SCAN+rVV10_structure_relaxed_from_a_polar_start": {"cell_A": [[5.2112, -3.0087, 0.0], [5.2112, 3.0087, 0.0], [0.0, 0.0, 18.0]], "fractional_positions": {"Ag": "0.3333 0.3333 0.5002", "Al": "0.6667 0.6667 0.5000", "P": "0.0000 0.0000 0.5609; 0.0000 0.0000 0.4391", "S": "0.9592 0.3456 0.5899; 0.6950 0.3456 0.4101; 0.6951 0.9592 0.5899; 0.9594 0.6950 0.4101; 0.3456 0.6951 0.5899; 0.3456 0.9594 0.4101"}}, "run_times": ["r²SCAN+rVV10 relaxation in VASP, 3 runs (10 atoms): 346 to 1,862 s each on 16 vCPUs (AMD EPYC, Intel Xeon).", "r²SCAN+rVV10 single point and bands in VASP (10 atoms): 129 s on 32 vCPUs (Intel Xeon).", "r²SCAN+rVV10 relaxation in VASP, 2 runs (10 atoms): 202 to 267 s each on 8 vCPUs (AMD EPYC, Intel Xeon).", "r²SCAN+rVV10 relaxation in VASP (10 atoms): 1,020 s on 32 vCPUs (AMD EPYC).", "r²SCAN relaxation in VASP (10 atoms): 1,535 s on 16 vCPUs (AMD EPYC).", "r²SCAN single point and bands in VASP (10 atoms): 145 s on 32 vCPUs (Intel Xeon).", "r²SCAN relaxation in VASP, 2 runs (10 atoms): 102 to 136 s each on 8 vCPUs (AMD EPYC).", "r²SCAN relaxation in VASP (10 atoms): 671 s on 32 vCPUs (AMD EPYC).", "PBEsol relaxation in VASP, 3 runs (10 atoms): 55 to 1,480 s each on 8 vCPUs (AMD EPYC, Intel Xeon).", "PBEsol single point and bands in VASP (10 atoms): 156 s on 16 vCPUs (AMD EPYC).", "PBEsol single point and bands with spin–orbit coupling in VASP (10 atoms): 555 s on 32 vCPUs (AMD EPYC).", "PBEsol relaxation in VASP (10 atoms): 708 s on 16 vCPUs (AMD EPYC).", "LDA relaxation in VASP, 3 runs (10 atoms): 63 to 1,273 s each on 8 vCPUs (AMD EPYC, Intel Xeon).", "LDA single point and bands in VASP (10 atoms): 126 s on 16 vCPUs (AMD EPYC).", "LDA relaxation in VASP (10 atoms): 677 s on 16 vCPUs (AMD EPYC).", "HSE06 single point in VASP (10 atoms): 178 s on 32 vCPUs (Intel Xeon).", "r²SCAN+rVV10 single points with spin in VASP (10 atoms): 272 s on 16 vCPUs (Intel Xeon).", "a search for other forms with the learned potential PET-MAD (20 atoms): 167 s on 16 vCPUs (AMD EPYC)."]}